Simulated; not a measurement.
{"formula": "NaCuCl2", "space_group": "Pnma", "property": "Bader charges", "method": {"name": "r²SCAN, with Bader's analysis of the density", "program": "our DFT code", "known_error": "In our tests on over 100 crystals, our DFT code's and VASP's mean charges of an element differed by 0.01 e in the median, and by about 0.3 e at most, in perchlorates, where our DFT code's match a calculation with all the electrons."}, "notes": ["A Bader charge is not an oxidation state: in a salt it's usually smaller, and in an alloy it also counts how the atoms share the space.", "Our own script averages the atoms' charges, and gives any maximum of the density on a bond between two like atoms of a non-metal or metalloid to those atoms.", "The remaining notes are on the crystal's structure and ground state.", "r²SCAN binds monovalent Cu in halides too weakly against divalent Cu and the metal, by 0.3 to 0.5 eV for each Cu atom in our tests against measurement. So it makes the real CuCl, CuBr and CuI unstable, and halides with less Cu too stable.", "r²SCAN puts Cu's and Ag's filled d levels too high, so such a compound's gap is typically 1 to 2 eV too narrow, and can close."], "caution": "The crystal's structure or ground state is in some doubt; see the notes after the results.", "structure": {"cell": {"a": 14.01, "b": 4.017, "c": 6.471}, "sites": [["Na", "4c", 0.132, 0.25, 0.0181], ["Cu", "4c", 0.3879, 0.25, 0.0189], ["Cl", "4c", 0.2916, 0.25, 0.2723], ["Cl", "4c", 0.4654, 0.25, 0.737]], "relaxed_in": "r²SCAN", "starting_structure": "a calculated one from the Alexandria database"}, "values": {"mean_charges_e": {"Na": 0.89, "Cu": 0.58, "Cl": -0.73}, "mean_basin_volumes_Å3": {"Na": 9.2, "Cu": 18.8, "Cl": 31.5}}, "ground_state": {"method": "r²SCAN", "program": "our DFT code", "energy_above_hull_meV_per_atom": 51, "magnetic_order": "none"}, "notes_on_the_results": {"notes": ["The remaining notes are on the crystal's structure and ground state.", "The crystal's relaxation moved far from the starting structure."]}, "run_times": {"this_property": ["Our DFT code, r²SCAN single point with Bader charges (16 atoms, 112 k-points): 39 s on 4 vCPUs (Intel Xeon)."]}}